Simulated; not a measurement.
{"formula": "Mg3CdO4", "space_group": "Pmn2_1", "property": "band gap", "method": {"name": "HSE06, without phonons or spin–orbit coupling, but for the values that name the coupling", "program": "dft", "known_error": "In our tests on 31 oxides and halides of Zn, Cd, Ga, In, Ge, Sn or Sb, HSE06's gap was nearly always narrower than the measured one, by 0.55 eV on average."}, "notes": ["Coordinates of k are in the reciprocal axes of the conventional cell."], "caution": "The crystal's structure or ground state is in some doubt; see the notes after the results.", "values": {"band_gap_eV": 3.72, "gap_type": "indirect", "valence_top_at": "zone-boundary point k = (0.5, 0, 0.5)", "conduction_bottom_at": "Γ", "least_direct_gap_eV": 3.84, "least_direct_gap_at": "Γ", "band_gap_with_spin_orbit_eV": 3.72}, "structure": {"cell": {"a": 6.705, "b": 5.798, "c": 5.269}, "sites": [["Mg", "2a", 0, 0.1748, 0], ["Mg", "4b", 0.2488, 0.6642, 0.0006], ["Cd", "2a", 0, 0.8355, 0.5057], ["O", "2a", 0, 0.1978, 0.6256], ["O", "2a", 0, 0.8402, 0.0797], ["O", "4b", 0.2311, 0.3457, 0.127]], "relaxed_in": "r²SCAN", "starting_structure": "a calculated one from the Alexandria database"}, "ground_state": {"method": "r²SCAN", "program": "dft", "energy_above_hull_meV_per_atom": 106, "band_gap_eV": 2.77, "magnetic_order": "none"}, "notes_on_the_results": {"notes": ["Spin–orbit coupling doesn't change the gap in r²SCAN on this structure, and so is taken not to change HSE06's.", "The remaining notes are on the crystal's structure and ground state.", "Another structure of this formula, one built by analogy with a form of Ca₃CdO₄, in space group Cmmm, lies 29 meV per atom below the crystal."]}, "run_times": {"this_property": ["HSE06 single point with band energies (16 atoms, 54 k-points, bands at 7 k-points): 30 s on 16 vCPUs (AMD EPYC).", "r²SCAN+SOC single point with band energies (16 atoms, 48 k-points, with a search for the band edges over many further k-points): 47 s on 16 vCPUs (AMD EPYC).", "Together these used 21 vCPU-minutes.", "Of these, the runs added for a study of the band edges with spin–orbit coupling (methods run: r²SCAN+SOC) used 13 vCPU-minutes.", "A calculation may also rest on runs that weren't added for it."]}}